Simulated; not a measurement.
{"formula": "Li3HF2", "space_group": "P3m1", "property": "effective masses", "method": {"name": "r²SCAN without spin–orbit coupling or phonons, as the bare bands' conductivity masses, averaged over each edge's carriers at 300 K", "program": "The DFT code and BoltzTraP2 26.3.1", "known_error": "In our tests against HSE06 with spin–orbit coupling, r²SCAN's mean masses were 8% off for the electrons of 12 semiconductors and 13% off for the holes of nine, which were mostly too light."}, "notes": ["A carrier's mass is the harmonic mean over directions.", "The distance to the next band is the least at one k-point, among the states within 0.1 eV of the edge.", "Values are capped at 50 mₑ. A heavier mass is only rough, and the interpolation's noise can make it far too light.", "The remaining notes are on the crystal's structure and ground state.", "The gap in r²SCAN is typically 20 to 30% too narrow, by our tests."], "values": {"electron_mass_mₑ": 0.84, "electron_masses_by_direction_mₑ": {"in the ab plane": 0.97, "along c": 0.66}, "electron_density_of_states_mass_mₑ": 0.85, "effective_density_of_conduction_states_at_300_K_per_cm3": 2e+19, "conduction_bottom_at": "A", "distance_to_the_next_conduction_band_eV": 2.51, "hole_mass_mₑ": 2.1, "hole_masses_by_direction_mₑ": {"in the ab plane": 1.4, "along c": "over 50"}, "hole_density_of_states_mass_mₑ": 5.5, "effective_density_of_valence_states_at_300_K_per_cm3": 3.2e+20, "valence_top_at": "H", "distance_to_the_next_valence_band_eV": "over 3"}, "structure": {"cell": {"a": 3.036, "c": 7.477}, "sites": [["Li", "1a", 0, 0, 0], ["Li", "1b", "1/3", "2/3", 0.3372], ["Li", "1c", "2/3", "1/3", 0.6674], ["H", "1a", 0, 0, 0.2524], ["F", "1b", "1/3", "2/3", 0.5849], ["F", "1c", "2/3", "1/3", 0.9156]], "relaxed_in": "r²SCAN", "starting_structure": "a calculated one from the Alexandria database"}, "ground_state": {"method": "r²SCAN", "program": "dft", "energy_above_hull_meV_per_atom": 53, "magnetic_order": "none"}, "notes_on_the_results": {"notes": ["Holes, whose edge lies at H: 1.39 mₑ in the ab plane and 290 along c, with a harmonic mean of 2.08. Their density-of-states mass, with all bands and valleys, is 5.51 mₑ. At the edge's own wavevector, the next band lies 3.67 eV lower. Among the states within 0.1 eV of the edge, that vertical distance falls to about 3.52 eV."]}, "run_times": {"this_property": ["r²SCAN single point with band energies, 5 runs (6 atoms, 144 k-points): from 8 s (bands at 119 k-points) to 12 s (bands at 289 k-points) on 4 vCPUs (Intel Xeon), summing to 49 s.", "BoltzTraP2, band interpolation and Boltzmann transport (6 atoms, 2 bands, 601 irreducible k-points): 9 s on 4 vCPUs (AMD EPYC).", "Together these used 3.9 vCPU-minutes."]}}